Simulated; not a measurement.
{"material": "Si₀.₃₇₅Ge₀.₆₂₅/Si₀.₅Ge₀.₅ on Si(001)", "family": "junctions of silicon, germanium and tin", "design": {"substrate": "Si", "face": "001", "first": "Si0.375Ge0.625", "second": "Si0.5Ge0.5"}, "junction": "Si₀.₃₇₅Ge₀.₆₂₅/Si₀.₅Ge₀.₅ on Si(001)", "substrate": "Si", "face": "001", "method": "VASP. Each layer is strained to the substrate's lattice and relaxed in r²SCAN+rVV10. Its band edges are HSE06's, plus the shift that spin–orbit coupling gives the valence edge in r²SCAN. A superlattice of the two, relaxed in r²SCAN, lines them up. An alloy's conduction edge is the centre of its lowest unfolded valley. Its valence edge comes from the centre of its cell's three top levels, split again by the standard three-band formula, with its parents' calculated splitting under this strain and the cell's own strength of spin–orbit coupling.", "check_against_measurements": {"summary": "Against 19 measured junctions on (001), the barrier for holes missed by 0.10 eV on average, which passed narrowly. Most were measured by only one laboratory each, 17 have pure silicon as one side, and only three differ in tin, by up to 10%. The four barriers for electrons all join silicon to alloys with at most 35% germanium, so those in germanium-rich or tin alloys are unchecked, as are junctions of germanium with its tin alloys, the (110) face and the gaps.", "properties": {"barrier for holes": {"bar": "met", "least_change_taken_as_resolved": "0.2 eV"}, "barrier for electrons": {"bar": "missed, with only four measured junctions against the six needed, though those were 0.05 eV off on average", "least_change_taken_as_resolved": "0.2 eV"}}}, "limits": "The atoms are at rest and the interfaces abrupt. Each layer is taken as coherent and uniform, whether or not it could be grown so. This method's gaps are mostly too small, by up to about 0.3 eV in cubic III–V compounds, 0.5 in cubic II–VI ones and 0.9 in ZnO, so it can close a narrow gap that is really open. Against the centre of the top levels in cells of 256 atoms, in r²SCAN without spin–orbit coupling, an alloy's valence edge was mostly within 0.04 eV, but up to 0.12 too low in alloys of very unlike anions, whose highest, partly localised level lay up to 0.18 above it. The small cell also mixes the valleys, so the conduction edge can lie 0.3 eV above the cell's lowest level, and is then uncertain by about 0.1.", "definition": "A barrier is the step in energy that a carrier meets in passing from the first layer into the second, as the mean of the superlattice's two interfaces. For electrons it is the second layer's conduction edge less the first's, and for holes the first layer's valence edge less the second's.", "barriers_eV": {"HSE06": {"electrons": -0.047, "holes": 0.125}, "HSE06 with spin–orbit coupling": {"electrons": -0.047, "holes": 0.135}}, "alignment_as_calculated": "of type II, with electrons in the second layer and holes in the first, whose edges lie 0.65 eV apart, though its smaller barrier is near enough to zero for the method's error to change the type", "first_layer": {"material": "Si0.375Ge0.625", "cell": "one special quasirandom structure of 32 atoms", "unstrained_a_by_Vegards_law_A": 5.568, "mean_strain_in_plane_percent": -2.44, "strain_along_growth_axis_percent": 1.58, "mean_tensile_stress_in_plane_GPa": -4.0, "mean_bond_lengths_A": {"Ge–Ge": 2.414, "Si–Ge": 2.374, "Si–Si": 2.342}, "band_gap_eV": {"HSE06": 0.762, "HSE06 with spin–orbit coupling": 0.693}, "HSE06_valleys_above_conduction_edge_eV": {"Δ": [0.0, 0.0, 0.35], "X": [0.14, 0.14, 0.43], "L": [0.5, 0.47, 0.49, 0.51], "Γ": [1.54]}, "splitting_of_top_two_valence_bands_from_its_parents_under_this_strain_eV": 0.109, "small_cells_own_highest_level_above_the_valence_edge_eV": 0.002, "structure_before_relaxing": {"cell_A": [[7.682, 0.0, 0.0], [0.0, 7.682, 0.0], [0.0, 0.0, 11.398]], "symbols": ["Si", "Ge", "Ge", "Ge", "Ge", "Ge", "Si", "Ge", "Si", "Ge", "Si", "Ge", "Ge", "Ge", "Ge", "Ge", "Si", "Si", "Si", "Ge", "Ge", "Ge", "Ge", "Si", "Si", "Ge", "Ge", "Si", "Ge", "Si", "Ge", "Si"], "positions_A": [[0.0, 0.0, 0.712], [1.92, 0.0, 2.137], [1.92, 1.92, 3.562], [0.0, 1.92, 4.987], [0.0, 0.0, 6.411], [1.92, 0.0, 7.836], [1.92, 1.92, 9.261], [0.0, 1.92, 10.686], [0.0, 3.841, 0.712], [1.92, 3.841, 2.137], [1.92, 5.762, 3.562], [0.0, 5.762, 4.987], [0.0, 3.841, 6.411], [1.92, 3.841, 7.836], [1.92, 5.762, 9.261], [0.0, 5.762, 10.686], [3.841, 0.0, 0.712], [5.762, 0.0, 2.137], [5.762, 1.92, 3.562], [3.841, 1.92, 4.987], [3.841, 0.0, 6.411], [5.762, 0.0, 7.836], [5.762, 1.92, 9.261], [3.841, 1.92, 10.686], [3.841, 3.841, 0.712], [5.762, 3.841, 2.137], [5.762, 5.762, 3.562], [3.841, 5.762, 4.987], [3.841, 3.841, 6.411], [5.762, 3.841, 7.836], [5.762, 5.762, 9.261], [3.841, 5.762, 10.686]]}, "structure_after_relaxing": {"cell_A": [[7.682, 0.0, 0.0], [0.0, 7.682, 0.0], [0.0, 0.0, 11.312]], "symbols": ["Si", "Ge", "Ge", "Ge", "Ge", "Ge", "Si", "Ge", "Si", "Ge", "Si", "Ge", "Ge", "Ge", "Ge", "Ge", "Si", "Si", "Si", "Ge", "Ge", "Ge", "Ge", "Si", "Si", "Ge", "Ge", "Si", "Ge", "Si", "Ge", "Si"], "positions_A": [[-0.025, 0.002, 0.735], [1.931, -0.03, 2.095], [1.924, 1.925, 3.511], [-0.035, 1.922, 4.915], [0.006, 0.003, 6.367], [1.933, 0.028, 7.812], [1.95, 1.917, 9.237], [0.021, 1.92, 10.632], [0.003, 3.841, 0.717], [1.932, 3.872, 2.091], [1.949, 5.756, 3.531], [0.024, 5.759, 4.922], [-0.025, 3.837, 6.387], [1.932, 3.815, 7.813], [1.946, 5.766, 9.243], [-0.013, 5.763, 10.656], [3.866, 0.004, 0.688], [5.75, 0.023, 2.09], [5.756, 1.897, 3.484], [3.874, 1.922, 4.916], [3.835, -0.024, 6.333], [5.75, -0.008, 7.786], [5.731, 1.946, 9.206], [3.822, 1.92, 10.631], [3.839, 3.838, 0.671], [5.751, 3.815, 2.087], [5.733, 5.786, 3.507], [3.82, 5.758, 4.921], [3.866, 3.864, 6.354], [5.75, 3.848, 7.788], [5.735, 5.735, 9.213], [3.853, 5.763, 10.652]]}}, "second_layer": {"material": "Si0.5Ge0.5", "cell": "one special quasirandom structure of 32 atoms", "unstrained_a_by_Vegards_law_A": 5.541, "mean_strain_in_plane_percent": -1.97, "strain_along_growth_axis_percent": 1.21, "mean_tensile_stress_in_plane_GPa": -3.2, "mean_bond_lengths_A": {"Ge–Ge": 2.419, "Si–Ge": 2.377, "Si–Si": 2.34}, "band_gap_eV": {"HSE06": 0.84, "HSE06 with spin–orbit coupling": 0.781}, "HSE06_valleys_above_conduction_edge_eV": {"Δ": [0.0, 0.0, 0.27], "X": [0.16, 0.16, 0.37], "L": [0.61, 0.61, 0.61, 0.61], "Γ": [1.84]}, "splitting_of_top_two_valence_bands_from_its_parents_under_this_strain_eV": 0.091, "small_cells_own_highest_level_above_the_valence_edge_eV": 0.003, "structure_before_relaxing": {"cell_A": [[7.682, 0.0, 0.0], [0.0, 7.682, 0.0], [0.0, 0.0, 11.291]], "symbols": ["Ge", "Si", "Ge", "Ge", "Ge", "Ge", "Si", "Ge", "Si", "Si", "Si", "Ge", "Si", "Ge", "Ge", "Ge", "Ge", "Si", "Si", "Si", "Ge", "Ge", "Ge", "Si", "Si", "Si", "Ge", "Si", "Si", "Ge", "Si", "Si"], "positions_A": [[0.0, 0.0, 0.706], [1.92, 0.0, 2.117], [1.92, 1.92, 3.528], [0.0, 1.92, 4.94], [0.0, 0.0, 6.351], [1.92, 0.0, 7.762], [1.92, 1.92, 9.174], [0.0, 1.92, 10.585], [0.0, 3.841, 0.706], [1.92, 3.841, 2.117], [1.92, 5.762, 3.528], [0.0, 5.762, 4.94], [0.0, 3.841, 6.351], [1.92, 3.841, 7.762], [1.92, 5.762, 9.174], [0.0, 5.762, 10.585], [3.841, 0.0, 0.706], [5.762, 0.0, 2.117], [5.762, 1.92, 3.528], [3.841, 1.92, 4.94], [3.841, 0.0, 6.351], [5.762, 0.0, 7.762], [5.762, 1.92, 9.174], [3.841, 1.92, 10.585], [3.841, 3.841, 0.706], [5.762, 3.841, 2.117], [5.762, 5.762, 3.528], [3.841, 5.762, 4.94], [3.841, 3.841, 6.351], [5.762, 3.841, 7.762], [5.762, 5.762, 9.174], [3.841, 5.762, 10.585]]}, "structure_after_relaxing": {"cell_A": [[7.682, 0.0, 0.0], [0.0, 7.682, 0.0], [0.0, 0.0, 11.216]], "symbols": ["Ge", "Si", "Ge", "Ge", "Ge", "Ge", "Si", "Ge", "Si", "Si", "Si", "Ge", "Si", "Ge", "Ge", "Ge", "Ge", "Si", "Si", "Si", "Ge", "Ge", "Ge", "Si", "Si", "Si", "Ge", "Si", "Si", "Ge", "Si", "Si"], "positions_A": [[0.0, 0.0, 0.758], [1.938, -0.028, 2.129], [1.951, 1.935, 3.479], [-0.03, 1.951, 4.885], [-0.0, -0.0, 6.312], [1.938, 0.031, 7.741], [1.95, 1.939, 9.139], [0.031, 1.951, 10.538], [0.0, 3.841, 0.753], [1.935, 3.868, 2.077], [1.951, 5.746, 3.479], [0.03, 5.731, 4.885], [-0.0, 3.841, 6.31], [1.935, 3.811, 7.681], [1.95, 5.745, 9.139], [-0.031, 5.731, 10.538], [3.841, -0.0, 0.699], [5.744, 0.028, 2.129], [5.731, 1.936, 3.479], [3.868, 1.95, 4.885], [3.841, -0.0, 6.253], [5.744, -0.031, 7.741], [5.732, 1.937, 9.139], [3.813, 1.95, 10.536], [3.841, 3.841, 0.7], [5.747, 3.814, 2.077], [5.731, 5.747, 3.479], [3.814, 5.732, 4.885], [3.841, 3.841, 6.257], [5.747, 3.871, 7.681], [5.732, 5.743, 9.139], [3.869, 5.732, 10.536]]}}, "superlattice_before_relaxing": {"cell_A": [[7.682, 0.0, 0.0], [0.0, 7.682, 0.0], [0.0, 0.0, 33.792]], "symbols": ["Si", "Ge", "Ge", "Ge", "Ge", "Ge", "Si", "Ge", "Si", "Ge", "Si", "Ge", "Ge", "Ge", "Ge", "Ge", "Si", "Si", "Si", "Ge", "Ge", "Ge", "Ge", "Si", "Si", "Ge", "Ge", "Si", "Ge", "Si", "Ge", "Si", "Si", "Ge", "Ge", "Ge", "Si", "Ge", "Si", "Ge", "Si", "Si", "Si", "Ge", "Si", "Ge", "Ge", "Si", "Ge", "Si", "Ge", "Ge", "Ge", "Ge", "Si", "Ge", "Si", "Si", "Si", "Ge", "Si", "Ge", "Ge", "Ge", "Ge", "Si", "Si", "Si", "Ge", "Ge", "Ge", "Si", "Si", "Si", "Ge", "Si", "Si", "Ge", "Si", "Si", "Ge", "Si", "Ge", "Ge", "Si", "Si", "Si", "Ge", "Ge", "Si", "Si", "Si", "Si", "Si", "Ge", "Si"], "positions_A": [[7.657, 0.002, 0.735], [1.931, 7.652, 2.095], [1.924, 1.925, 3.511], [7.647, 1.922, 4.915], [0.006, 0.003, 6.367], [1.933, 0.028, 7.812], [1.95, 1.917, 9.237], [0.021, 1.92, 10.632], [0.003, 3.841, 0.717], [1.932, 3.872, 2.091], [1.949, 5.756, 3.531], [0.024, 5.759, 4.922], [7.657, 3.837, 6.387], [1.932, 3.815, 7.813], [1.946, 5.766, 9.243], [7.669, 5.763, 10.656], [3.866, 0.004, 0.688], [5.75, 0.023, 2.09], [5.756, 1.897, 3.484], [3.874, 1.922, 4.916], [3.835, 7.658, 6.333], [5.75, 7.674, 7.786], [5.731, 1.946, 9.206], [3.822, 1.92, 10.631], [3.839, 3.838, 0.671], [5.751, 3.815, 2.087], [5.733, 5.786, 3.507], [3.82, 5.758, 4.921], [3.866, 3.864, 6.354], [5.75, 3.848, 7.788], [5.735, 5.735, 9.213], [3.853, 5.763, 10.652], [7.657, 0.002, 12.047], [1.931, 7.652, 13.407], [1.924, 1.925, 14.823], [7.647, 1.922, 16.227], [0.003, 3.841, 12.029], [1.932, 3.872, 13.403], [1.949, 5.756, 14.843], [0.024, 5.759, 16.234], [3.866, 0.004, 12.0], [5.75, 0.023, 13.402], [5.756, 1.897, 14.796], [3.874, 1.922, 16.228], [3.839, 3.838, 11.983], [5.751, 3.815, 13.399], [5.733, 5.786, 14.819], [3.82, 5.758, 16.233], [0.0, 0.0, 17.726], [1.938, 7.654, 19.097], [1.951, 1.935, 20.447], [7.652, 1.951, 21.853], [7.682, 7.682, 23.28], [1.938, 0.031, 24.709], [1.95, 1.939, 26.107], [0.031, 1.951, 27.506], [0.0, 3.841, 17.721], [1.935, 3.868, 19.045], [1.951, 5.746, 20.447], [0.03, 5.731, 21.853], [7.682, 3.841, 23.278], [1.935, 3.811, 24.649], [1.95, 5.745, 26.107], [7.651, 5.731, 27.506], [3.841, 7.682, 17.667], [5.744, 0.028, 19.097], [5.731, 1.936, 20.447], [3.868, 1.95, 21.853], [3.841, 7.682, 23.221], [5.744, 7.651, 24.709], [5.732, 1.937, 26.107], [3.813, 1.95, 27.504], [3.841, 3.841, 17.668], [5.747, 3.814, 19.045], [5.731, 5.747, 20.447], [3.814, 5.732, 21.853], [3.841, 3.841, 23.225], [5.747, 3.871, 24.649], [5.732, 5.743, 26.107], [3.869, 5.732, 27.504], [0.0, 0.0, 28.942], [1.938, 7.654, 30.313], [1.951, 1.935, 31.663], [7.652, 1.951, 33.07], [0.0, 3.841, 28.937], [1.935, 3.868, 30.261], [1.951, 5.746, 31.663], [0.03, 5.731, 33.069], [3.841, 7.682, 28.883], [5.744, 0.028, 30.313], [5.731, 1.936, 31.663], [3.868, 1.95, 33.07], [3.841, 3.841, 28.884], [5.747, 3.814, 30.261], [5.731, 5.747, 31.663], [3.814, 5.732, 33.07]]}, "superlattice_after_relaxing": {"cell_A": [[7.682, 0.0, 0.0], [0.0, 7.682, 0.0], [0.0, 0.0, 33.792]], "symbols": ["Si", "Ge", "Ge", "Ge", "Ge", "Ge", "Si", "Ge", "Si", "Ge", "Si", "Ge", "Ge", "Ge", "Ge", "Ge", "Si", "Si", "Si", "Ge", "Ge", "Ge", "Ge", "Si", "Si", "Ge", "Ge", "Si", "Ge", "Si", "Ge", "Si", "Si", "Ge", "Ge", "Ge", "Si", "Ge", "Si", "Ge", "Si", "Si", "Si", "Ge", "Si", "Ge", "Ge", "Si", "Ge", "Si", "Ge", "Ge", "Ge", "Ge", "Si", "Ge", "Si", "Si", "Si", "Ge", "Si", "Ge", "Ge", "Ge", "Ge", "Si", "Si", "Si", "Ge", "Ge", "Ge", "Si", "Si", "Si", "Ge", "Si", "Si", "Ge", "Si", "Si", "Ge", "Si", "Ge", "Ge", "Si", "Si", "Si", "Ge", "Ge", "Si", "Si", "Si", "Si", "Si", "Ge", "Si"], "positions_A": [[7.659, -0.008, 0.708], [1.931, 7.655, 2.074], [1.923, 1.927, 3.495], [7.643, 1.922, 4.9], [0.006, 0.004, 6.36], [1.934, 0.029, 7.809], [1.95, 1.916, 9.24], [0.022, 1.919, 10.638], [-0.0, 3.851, 0.688], [1.932, 3.869, 2.064], [1.95, 5.755, 3.51], [0.029, 5.759, 4.912], [7.656, 3.836, 6.381], [1.933, 3.813, 7.811], [1.946, 5.766, 9.247], [7.667, 5.763, 10.664], [3.865, -0.001, 0.665], [5.752, 0.011, 2.068], [5.758, 1.897, 3.455], [3.879, 1.922, 4.898], [3.835, 7.66, 6.324], [5.749, 7.674, 7.784], [5.73, 1.946, 9.209], [3.82, 1.919, 10.638], [3.844, 3.844, 0.646], [5.753, 3.83, 2.069], [5.733, 5.788, 3.503], [3.816, 5.759, 4.91], [3.866, 3.863, 6.344], [5.748, 3.848, 7.786], [5.733, 5.734, 9.215], [3.854, 5.763, 10.661], [7.655, 0.002, 12.06], [1.931, 7.648, 13.42], [1.923, 1.923, 14.836], [7.654, 1.937, 16.258], [0.004, 3.839, 12.039], [1.932, 3.874, 13.418], [1.948, 5.758, 14.865], [0.014, 5.743, 16.253], [3.867, 0.005, 12.013], [5.75, 0.028, 13.422], [5.756, 1.9, 14.825], [3.866, 1.937, 16.257], [3.837, 3.836, 11.992], [5.751, 3.808, 13.409], [5.732, 5.78, 14.826], [3.828, 5.743, 16.251], [-0.002, -0.002, 17.709], [1.932, 7.661, 19.088], [1.95, 1.94, 20.436], [7.647, 1.953, 21.839], [7.683, 7.685, 23.275], [1.939, 0.033, 24.708], [1.952, 1.941, 26.111], [0.033, 1.955, 27.514], [-0.007, 3.842, 17.679], [1.93, 3.862, 19.013], [1.945, 5.741, 20.425], [0.038, 5.729, 21.852], [7.682, 3.838, 23.274], [1.936, 3.808, 24.647], [1.95, 5.743, 26.11], [7.651, 5.728, 27.515], [3.841, 7.652, 17.674], [5.749, 0.011, 19.091], [5.731, 1.939, 20.419], [3.872, 1.952, 21.838], [3.84, 7.683, 23.212], [5.743, 7.651, 24.708], [5.732, 1.939, 26.111], [3.813, 1.954, 27.513], [3.847, 3.867, 17.648], [5.751, 3.832, 19.026], [5.738, 5.744, 20.453], [3.808, 5.73, 21.84], [3.841, 3.84, 23.217], [5.746, 3.872, 24.647], [5.731, 5.741, 26.111], [3.868, 5.728, 27.513], [0.001, 0.001, 28.946], [1.939, 7.651, 30.317], [1.952, 1.921, 31.676], [7.661, 1.919, 33.098], [0.003, 3.841, 28.957], [1.936, 3.872, 30.293], [1.953, 5.761, 31.692], [0.013, 5.765, 33.083], [3.841, 7.683, 28.886], [5.744, 0.034, 30.315], [5.733, 1.927, 31.689], [3.862, 1.921, 33.097], [3.839, 3.84, 28.904], [5.747, 3.808, 30.282], [5.729, 5.757, 31.661], [3.83, 5.763, 33.093]]}, "run_times": ["r²SCAN+rVV10 relaxation of a strained layer in VASP, 2 runs (32 atoms): 933 to 1,713 s each on 16 vCPUs (AMD EPYC, Intel Xeon).", "r²SCAN and HSE06 levels of a strained layer in VASP, 2 runs (32 atoms): 1,460 to 2,712 s each on 16 vCPUs (AMD EPYC, Intel Xeon).", "r²SCAN levels of a strained layer, without and with spin–orbit coupling, in VASP, 2 runs (32 atoms): 631 to 920 s each on 16 vCPUs (AMD EPYC).", "r²SCAN relaxation of the superlattice in VASP (96 atoms): 723 s on 60 vCPUs (AMD EPYC)."]}